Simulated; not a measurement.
{"material": "amorphous SiO₂/largely crystalline HfO₂ with an oxide layer of 75% Ce and 25% Ga", "family": "dipole layers between amorphous silica and largely crystalline hafnia", "design": {"dopant": "Ce", "codopant": "Ga", "share": 25}, "added_cations_1e14_per_cm2": {"Ce": 5.44, "Ga": 1.81}, "method": "Learned potentials made this structure. NEP89 quenched the two films, and PET-MAD relaxed them, and then, with every mass set to 25 u, melted the middle of the stack at 5000 K, held it at 3200 K for 4.5 ps, cooled it to 1400 K in 9 ps and then to 100 K, and relaxed it. r²SCAN at 500 eV (PAW, Γ point, dipole correction) then relaxed it for up to 12 steps, towards 0.12 eV/Å. Atoms tagged 0 stayed where the potentials put them, and those tagged 2 moved as one body. The undoped stacks' and crystalline oxides' values were calculated beforehand in the DFT code, with the same PAW files. A threshold shift is the vacuum step of a blank, which is the same stack with a layer of HfO₂, less this stack's.", "check_against_measurements": "This method missed its check: for six elements, differences between mean shifts were 0.32 V off, where 0.25 was allowed and predicting no change gives 0.44. That supports a large change's direction, and not its size. The other quantities are unchecked. No measured shift was compared for Ce. No measured shift was compared for Ga.", "limits": "There is no silicon channel, gate metal or fixed charge, and the layer was put at the interface by hand. The potentials have no explicit long-range electrostatics. PET-MAD's energies favour large dipoles more than r²SCAN's do, so it probably exaggerates differences between layers. The slab's free faces can set its gap. The melt's height is fixed by an assumed volume for each oxide, which the added thickness mostly repeats.", "note": "This is one small glass. Its step scatters from glass to glass by 0.6 to 1.2 V, depending on the layer, so only the mean of many is a prediction. A state's shares are as the DFT code divides it among the atoms, and another division would give other shares.", "zero_of_the_shifts": "The blank only adds HfO₂ to HfO₂, which should shift nothing, yet its vacuum step lies 0.26 ± 0.05 V from that of the stack with no layer, for an unknown cause. So the zero of these shifts is unsure by about that much, and those from the blank were mostly more negative than the measured ones.", "threshold_shift_of_all_cells_V": {"mean": -0.463, "standard_error": 0.065, "cells": 123, "mean_from_the_stack_with_no_layer": -0.201}, "r2SCAN": {"vacuum_step_hafnia_less_silica_eV": -0.996, "slab_gap_eV": 1.519, "highest_filled_state_shares": {"O": 0.95, "Si": 0.0, "Hf": 0.04, "Ce": 0.0, "Ga": 0.0}, "lowest_empty_state_shares": {"O": 0.03, "Si": 0.0, "Hf": 0.0, "Ce": 0.97, "Ga": 0.0}, "threshold_shift_V": -0.706, "largest_force_left_eV_per_angstrom": 0.068, "dopants": {"Ce": {"effective_coordination_number": 4.65, "oxygen_bond_angstrom": 2.19, "share_of_its_oxygens_on_Si": 0.5, "share_of_its_oxygens_on_Hf": 0.5}, "Ga": {"effective_coordination_number": 3.93, "oxygen_bond_angstrom": 1.874, "share_of_its_oxygens_on_Si": 0.29, "share_of_its_oxygens_on_Hf": 0.57}}, "Si_O_Si_bridges": 38, "oxygens_on_one_Si": 20, "O_O_bonds": 0}, "structure_from_the_learned_potentials": {"cell_angstrom": [10.5, 10.5, 29.0], "elements": "O O O O O Si Si Si Si O Si Si O O O O O O O O Si Si O O Si Si O O O O Si O O Si Si O O Si O O Si Si Si Si O Si O O O O O O Si Si O O O Si O O O O O Si O O O O O Si O O Hf O Hf Hf Hf Hf O O O O O O O O O O O Hf O O O O O O O O O O O O O O Hf Hf Hf O O O O O Hf Hf Hf O O O O O Hf Hf Hf Hf Hf Hf O Hf O Hf Hf O O O O O Hf Hf O O Hf O O O O O O O O O Ce Ce O Ce Ce Ce Ga Ga Ce O O O O O O O O", "tags": "01101001111001001110010101100011110000111111101110000111000000000011100122111121112121122122212112121221121221212121121212212222112211112122211211111111111111111111111", "positions_angstrom": [[1.5, 6.109, 8.525], [1.734, 2.455, 12.357], [5.663, 8.159, 16.729], [9.453, 1.032, 5.198], [10.022, 6.842, 10.142], [4.208, 8.184, 6.203], [9.647, 2.476, 5.993], [1.773, 2.214, 13.975], [9.971, 7.383, 11.695], [4.337, 9.934, 10.991], [7.048, 4.438, 9.454], [3.072, 6.487, 8.391], [7.533, 4.379, 7.894], [7.745, 3.158, 10.173], [8.498, 3.562, 5.579], [2.8, 2.696, 7.517], [2.363, 1.418, 9.948], [5.454, 4.332, 9.84], [3.074, 7.584, 12.62], [9.347, 2.106, 7.556], [7.524, 4.675, 6.308], [0.346, 1.946, 17.48], [7.769, 8.031, 7.636], [2.953, 3.876, 10.417], [6.704, 9.218, 7.666], [0.388, 7.249, 8.832], [8.028, 10.05, 15.591], [3.265, 4.152, 5.433], [8.193, 6.123, 5.923], [9.105, 8.671, 5.396], [4.131, 4.97, 10.557], [7.453, 5.865, 10.118], [9.028, 0.78, 9.728], [7.905, 1.586, 10.622], [9.963, 10.041, 5.709], [0.976, 9.902, 5.19], [5.645, 8.907, 6.481], [2.952, 1.328, 8.382], [6.472, 0.876, 10.384], [2.364, 10.234, 12.759], [5.381, 4.548, 17.488], [4.509, 6.781, 12.776], [2.884, 2.46, 11.214], [7.166, 6.448, 11.615], [1.208, 8.586, 9.207], [2.338, 2.895, 5.96], [8.182, 1.637, 12.196], [0.151, 8.842, 11.841], [7.462, 8.636, 18.287], [3.351, 7.867, 7.556], [0.69, 3.065, 5.828], [9.98, 10.101, 7.331], [4.397, 5.188, 6.071], [5.287, 10.45, 9.808], [5.918, 9.152, 9.072], [4.331, 5.221, 12.174], [5.934, 4.643, 5.868], [2.359, 10.478, 5.805], [3.961, 5.355, 7.639], [3.424, 9.337, 5.383], [2.252, 0.192, 7.437], [2.692, 1.472, 5.21], [4.458, 0.77, 8.645], [8.807, 7.499, 6.53], [10.143, 7.243, 7.393], [4.354, 6.725, 5.456], [5.754, 7.255, 11.777], [3.947, 0.321, 19.014], [0.192, 1.672, 19.078], [9.003, 0.622, 8.113], [7.481, 0.161, 7.683], [4.225, 5.137, 16.474], [3.884, 5.026, 23.381], [5.034, 3.275, 23.806], [8.812, 1.872, 19.954], [1.915, 10.296, 15.615], [1.983, 4.777, 16.281], [2.346, 1.424, 19.553], [10.284, 3.284, 23.81], [3.947, 2.741, 19.81], [8.118, 3.05, 14.522], [6.725, 3.178, 20.19], [2.592, 3.282, 23.757], [2.245, 6.374, 15.105], [5.355, 5.026, 21.992], [6.248, 10.34, 20.193], [1.511, 10.177, 20.167], [5.354, 8.528, 21.99], [10.281, 10.283, 23.805], [8.072, 10.476, 17.584], [7.839, 10.282, 23.756], [7.881, 8.532, 21.798], [5.355, 1.529, 21.987], [6.04, 1.583, 14.077], [2.59, 10.279, 23.753], [0.284, 6.456, 12.741], [0.451, 3.551, 17.275], [2.634, 1.534, 21.798], [5.245, 2.942, 17.445], [2.632, 8.533, 21.793], [9.222, 3.842, 19.552], [5.032, 10.278, 23.803], [5.029, 6.776, 23.805], [7.688, 1.797, 18.363], [5.437, 9.138, 18.778], [1.22, 10.284, 22.28], [5.602, 1.713, 18.958], [7.883, 5.03, 21.801], [10.28, 6.78, 23.806], [9.181, 6.292, 19.327], [7.838, 6.785, 23.756], [7.166, 5.203, 12.657], [6.473, 3.278, 22.28], [8.641, 8.232, 19.761], [1.223, 3.285, 22.282], [9.693, 1.125, 16.711], [6.839, 6.922, 20.183], [7.884, 1.534, 21.799], [2.023, 8.898, 17.176], [7.842, 3.282, 23.757], [3.38, 4.616, 19.926], [3.882, 8.527, 23.379], [9.132, 8.531, 23.384], [0.298, 5.036, 18.976], [6.469, 6.778, 22.281], [9.136, 5.03, 23.385], [2.588, 6.783, 23.749], [3.888, 1.528, 23.381], [10.32, 8.463, 18.361], [7.458, 5.093, 19.466], [6.471, 10.279, 22.28], [0.104, 8.533, 21.994], [3.587, 9.408, 15.092], [5.088, 5.12, 19.039], [3.778, 7.953, 18.803], [0.536, 6.047, 17.113], [9.136, 1.533, 23.385], [1.828, 8.455, 19.172], [0.106, 1.537, 21.994], [2.633, 5.028, 21.796], [1.218, 6.782, 22.277], [6.032, 0.162, 17.581], [8.816, 7.408, 15.813], [0.104, 5.032, 21.992], [1.322, 6.65, 20.071], [1.659, 3.616, 14.736], [1.503, 3.488, 20.184], [6.224, 9.357, 13.635], [1.825, 1.24, 17.277], [3.689, 6.405, 9.903], [7.176, 8.021, 14.855], [8.775, 1.199, 14.377], [5.061, 6.826, 14.292], [3.847, 7.514, 16.276], [4.529, 0.126, 13.335], [6.391, 3.294, 13.142], [10.464, 7.74, 16.594], [1.481, 7.375, 13.748], [2.071, 9.417, 10.994], [8.918, 10.326, 19.606], [0.594, 1.162, 14.435], [6.946, 5.012, 17.499], [0.734, 8.647, 14.982], [3.045, 1.407, 14.62], [4.3, 2.129, 11.928], [2.396, 4.912, 18.3], [8.366, 7.45, 12.081]]}, "structure_after_r2SCAN": {"cell_angstrom": [10.5, 10.5, 29.0], "elements": "O O O O O Si Si Si Si O Si Si O O O O O O O O Si Si O O Si Si O O O O Si O O Si Si O O Si O O Si Si Si Si O Si O O O O O O Si Si O O O Si O O O O O Si O O O O O Si O O Hf O Hf Hf Hf Hf O O O O O O O O O O O Hf O O O O O O O O O O O O O O Hf Hf Hf O O O O O Hf Hf Hf O O O O O Hf Hf Hf Hf Hf Hf O Hf O Hf Hf O O O O O Hf Hf O O Hf O O O O O O O O O Ce Ce O Ce Ce Ce Ga Ga Ce O O O O O O O O", "tags": "01101001111001001110010101100011110000111111101110000111000000000011100122111121112121122122212112121221121221212121121212212222112211112122211211111111111111111111111", "positions_angstrom": [[1.5, 6.109, 8.525], [1.66, 2.298, 12.208], [5.61, 7.992, 16.625], [9.453, 1.032, 5.198], [9.936, 6.908, 10.058], [4.208, 8.184, 6.203], [9.647, 2.476, 5.993], [1.705, 2.166, 13.836], [9.852, 7.47, 11.592], [4.25, 9.952, 10.984], [7.012, 4.414, 9.434], [3.072, 6.487, 8.391], [7.533, 4.379, 7.894], [7.694, 3.132, 10.164], [8.498, 3.562, 5.579], [2.8, 2.696, 7.517], [2.332, 1.413, 9.904], [5.422, 4.269, 9.799], [2.972, 7.519, 12.445], [9.347, 2.106, 7.556], [7.524, 4.675, 6.308], [0.284, 1.903, 17.245], [7.769, 8.031, 7.636], [2.9, 3.876, 10.373], [6.704, 9.218, 7.666], [0.404, 7.271, 8.818], [8.008, 9.962, 15.417], [3.265, 4.152, 5.433], [8.193, 6.123, 5.923], [9.105, 8.671, 5.396], [4.11, 4.932, 10.514], [7.397, 5.827, 10.12], [9.017, 0.765, 9.723], [7.871, 1.555, 10.588], [9.963, 10.041, 5.709], [0.976, 9.902, 5.19], [5.645, 8.907, 6.481], [2.952, 1.328, 8.382], [6.437, 0.839, 10.412], [2.274, 10.042, 12.974], [5.313, 4.457, 17.213], [4.423, 6.78, 12.643], [2.863, 2.45, 11.142], [7.084, 6.513, 11.563], [1.255, 8.578, 9.243], [2.338, 2.895, 5.96], [8.208, 1.623, 12.139], [0.002, 8.942, 11.74], [7.444, 8.58, 18.056], [3.351, 7.867, 7.556], [0.69, 3.065, 5.828], [9.98, 10.101, 7.331], [4.397, 5.188, 6.071], [5.246, 10.425, 9.814], [5.903, 9.144, 9.071], [4.328, 5.185, 12.124], [5.934, 4.643, 5.868], [2.359, 10.478, 5.805], [3.961, 5.355, 7.639], [3.424, 9.337, 5.383], [2.252, 0.192, 7.437], [2.692, 1.472, 5.21], [4.458, 0.77, 8.645], [8.807, 7.499, 6.53], [10.143, 7.243, 7.393], [4.354, 6.725, 5.456], [5.651, 7.282, 11.651], [3.864, 0.248, 18.798], [0.126, 1.652, 18.842], [9.003, 0.622, 8.113], [7.481, 0.161, 7.683], [4.153, 5.032, 16.197], [3.782, 5.002, 23.112], [4.932, 3.25, 23.537], [8.747, 1.838, 19.714], [1.916, 10.215, 15.35], [1.922, 4.725, 16.052], [2.275, 1.38, 19.285], [10.182, 3.26, 23.541], [3.854, 2.712, 19.52], [8.153, 3.142, 14.313], [6.619, 3.159, 19.928], [2.49, 3.258, 23.488], [2.207, 6.324, 14.896], [5.252, 5.002, 21.723], [6.196, 10.307, 19.936], [1.414, 10.155, 19.916], [5.251, 8.503, 21.721], [10.178, 10.259, 23.536], [8.0, 10.419, 17.394], [7.736, 10.258, 23.486], [7.778, 8.507, 21.529], [5.253, 1.505, 21.718], [6.132, 1.619, 13.976], [2.487, 10.255, 23.484], [0.144, 6.508, 12.61], [0.432, 3.502, 17.045], [2.531, 1.51, 21.529], [5.194, 2.851, 17.184], [2.529, 8.509, 21.524], [9.123, 3.803, 19.257], [4.929, 10.254, 23.534], [4.927, 6.752, 23.536], [7.592, 1.731, 18.156], [5.394, 9.029, 18.575], [1.117, 10.26, 22.011], [5.512, 1.637, 18.723], [7.78, 5.006, 21.531], [10.178, 6.756, 23.537], [9.091, 6.252, 19.09], [7.735, 6.76, 23.487], [7.116, 5.371, 12.716], [6.37, 3.254, 22.011], [8.598, 8.188, 19.538], [1.12, 3.26, 22.013], [9.571, 1.139, 16.514], [6.717, 6.909, 19.903], [7.782, 1.509, 21.53], [1.988, 8.834, 16.964], [7.739, 3.258, 23.488], [3.308, 4.591, 19.669], [3.78, 8.503, 23.109], [9.03, 8.507, 23.114], [0.215, 5.005, 18.727], [6.366, 6.754, 22.012], [9.033, 5.006, 23.115], [2.486, 6.759, 23.48], [3.785, 1.504, 23.112], [10.259, 8.427, 18.129], [7.358, 5.055, 19.191], [6.368, 10.255, 22.011], [0.001, 8.509, 21.724], [3.69, 9.404, 15.046], [5.019, 5.054, 18.749], [3.708, 7.884, 18.627], [0.463, 5.999, 16.871], [9.034, 1.509, 23.116], [1.766, 8.43, 18.959], [0.003, 1.513, 21.725], [2.531, 5.004, 21.527], [1.115, 6.758, 22.008], [5.951, 0.061, 17.353], [8.787, 7.324, 15.56], [0.001, 5.008, 21.722], [1.217, 6.633, 19.827], [1.567, 3.612, 14.48], [1.42, 3.491, 19.911], [6.243, 9.395, 13.464], [1.735, 1.156, 17.034], [3.708, 6.376, 9.882], [7.072, 7.94, 14.765], [8.705, 1.191, 14.285], [4.957, 6.884, 14.158], [3.742, 7.441, 16.15], [4.586, 0.134, 13.31], [6.468, 3.354, 13.03], [10.396, 7.693, 16.38], [1.416, 7.332, 13.585], [1.949, 9.539, 11.049], [8.876, 10.291, 19.372], [0.525, 1.132, 14.311], [6.878, 4.935, 17.207], [0.687, 8.592, 14.814], [3.01, 1.427, 14.484], [4.267, 2.14, 11.861], [2.345, 4.956, 18.052], [8.251, 7.572, 11.946]]}, "run_times": ["melt and quench of 2 cells with the learned potential PET-MAD, 64 runs (167 atoms): 2,063 to 5,001 s each on 4 vCPUs (AMD EPYC, Intel Xeon).", "r²SCAN relaxation, 128 runs (167 atoms): 434 to 13,799 s each on 16 vCPUs (AMD EPYC, Intel Xeon).", "HSE06 single point, 4 runs (167 atoms): 563 to 1,136 s each on 16 vCPUs (AMD EPYC, Intel Xeon)."]}